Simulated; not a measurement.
{"series": "dissociative adsorption, as the crystal changes (reaction: CH₄(g) → CH₃* + H*; face: (000-1)-2×2 with metal adatoms; cover of the other sites: none; site: an adatom and the nearest rest atom)", "what_changes": "the crystal", "about": "These values are gathered from the members' own records, and the series may have further members that aren't given here. A pair of members is compared in the methods that have both. The methods disagree on it if two put it in opposite orders, each by more than any stated margin, and it's otherwise too close to tell if one is within that margin. Signs are counted likewise. A percentage is null where the mean size is within the margin. Agreement between methods doesn't show that they're right.", "quantities": [{"quantity": "the barrier from the lowest earlier minimum on the surface to the saddle, in eV", "methods_and_checks": ["Plane-wave PAW DFT on slabs in the DFT code, with no zero-point terms. A learned potential proposed the structures, r²SCAN+rVV10 converged them, and any other method is a single point on those. This sort of step missed our check against measurements. Against 3 measured activation energies of hydrides' and HCl's sticking on Si(001) and Ge(001), with zero-point terms added and the lowest of our mechanisms for each, r²SCAN+rVV10 was off by 0.33 eV on average (98% of their mean size), and too low in each. On the same structures the error was 0.26 eV (77%) in HSE06-D3(BJ), 0.21 eV (62%) in rev-vdW-DF2, 0.19 eV (57%) in RPBE. An apparent activation energy of sticking is only a rough measure of the saddle's energy from the gas. RPBE has no dispersion term, so can put a state that dispersion binds, as it does a large adsorbed molecule, far too high. The methods' agreement is therefore also counted without it."], "members": [{"member": "GaN, at an adatom and the nearest rest atom (bare Ga and bare N)", "r²SCAN+rVV10": 0.99, "HSE06-D3(BJ)": 0.98, "rev-vdW-DF2": 0.96, "RPBE": 1.15}, {"member": "InN, at an adatom and the nearest rest atom (bare In and bare N)", "note": "Its own record lists a doubt.", "r²SCAN+rVV10": 0.5, "HSE06-D3(BJ)": 0.53, "rev-vdW-DF2": 0.58, "RPBE": 0.69}], "agreement": {"margin": 0.03, "all methods but RPBE": {"on_each_member's_sign": {"agree": 2, "disagree": 0}, "on_each_pair's_order": {"agree": 1, "disagree": 0}}, "all methods": {"on_each_member's_sign": {"agree": 2, "disagree": 0}, "on_each_pair's_order": {"agree": 1, "disagree": 0}}, "HSE06-D3(BJ) against r²SCAN+rVV10": {"on_each_member's_sign": {"agree": 2, "disagree": 0}, "on_each_pair's_order": {"agree": 1, "disagree": 0}, "mean_difference": 0.01, "mean_absolute_difference_as_percent_of_the_mean_size": 2.7, "mean_absolute_difference_in_changes_between_members_as_percent_of_their_mean_size": 8.2}, "rev-vdW-DF2 against r²SCAN+rVV10": {"on_each_member's_sign": {"agree": 2, "disagree": 0}, "on_each_pair's_order": {"agree": 1, "disagree": 0}, "mean_difference": 0.025, "mean_absolute_difference_as_percent_of_the_mean_size": 7.4, "mean_absolute_difference_in_changes_between_members_as_percent_of_their_mean_size": 22.4}, "RPBE against r²SCAN+rVV10": {"on_each_member's_sign": {"agree": 2, "disagree": 0}, "on_each_pair's_order": {"agree": 1, "disagree": 0}, "mean_difference": 0.175, "mean_absolute_difference_as_percent_of_the_mean_size": 23.5, "mean_absolute_difference_in_changes_between_members_as_percent_of_their_mean_size": 6.1}}}, {"quantity": "the largest rise on the whole way from the reactants to the products, any desorption included, in eV", "methods_and_checks": ["Plane-wave PAW DFT on slabs in the DFT code, with no zero-point terms. A learned potential proposed the structures, r²SCAN+rVV10 converged them, and any other method is a single point on those. This sort of step missed our check against measurements. Against 3 measured activation energies of hydrides' and HCl's sticking on Si(001) and Ge(001), with zero-point terms added and the lowest of our mechanisms for each, r²SCAN+rVV10 was off by 0.33 eV on average (98% of their mean size), and too low in each. On the same structures the error was 0.26 eV (77%) in HSE06-D3(BJ), 0.21 eV (62%) in rev-vdW-DF2, 0.19 eV (57%) in RPBE. An apparent activation energy of sticking is only a rough measure of the saddle's energy from the gas. RPBE has no dispersion term, so can put a state that dispersion binds, as it does a large adsorbed molecule, far too high. The methods' agreement is therefore also counted without it."], "members": [{"member": "GaN, at an adatom and the nearest rest atom (bare Ga and bare N)", "r²SCAN+rVV10": 0.99, "HSE06-D3(BJ)": 0.98, "rev-vdW-DF2": 0.96, "RPBE": 1.23}, {"member": "InN, at an adatom and the nearest rest atom (bare In and bare N)", "note": "Its own record lists a doubt.", "r²SCAN+rVV10": 0.5, "HSE06-D3(BJ)": 0.53, "rev-vdW-DF2": 0.58, "RPBE": 0.76}], "agreement": {"margin": 0.03, "all methods but RPBE": {"on_each_member's_sign": {"agree": 2, "disagree": 0}, "on_each_pair's_order": {"agree": 1, "disagree": 0}}, "all methods": {"on_each_member's_sign": {"agree": 2, "disagree": 0}, "on_each_pair's_order": {"agree": 1, "disagree": 0}}, "HSE06-D3(BJ) against r²SCAN+rVV10": {"on_each_member's_sign": {"agree": 2, "disagree": 0}, "on_each_pair's_order": {"agree": 1, "disagree": 0}, "mean_difference": 0.01, "mean_absolute_difference_as_percent_of_the_mean_size": 2.7, "mean_absolute_difference_in_changes_between_members_as_percent_of_their_mean_size": 8.2}, "rev-vdW-DF2 against r²SCAN+rVV10": {"on_each_member's_sign": {"agree": 2, "disagree": 0}, "on_each_pair's_order": {"agree": 1, "disagree": 0}, "mean_difference": 0.025, "mean_absolute_difference_as_percent_of_the_mean_size": 7.4, "mean_absolute_difference_in_changes_between_members_as_percent_of_their_mean_size": 22.4}, "RPBE against r²SCAN+rVV10": {"on_each_member's_sign": {"agree": 2, "disagree": 0}, "on_each_pair's_order": {"agree": 1, "disagree": 0}, "mean_difference": 0.25, "mean_absolute_difference_as_percent_of_the_mean_size": 33.6, "mean_absolute_difference_in_changes_between_members_as_percent_of_their_mean_size": 4.1}}}, {"quantity": "the saddle's energy from the gas, in eV", "methods_and_checks": ["Plane-wave PAW DFT on slabs in the DFT code, with no zero-point terms. A learned potential proposed the structures, r²SCAN+rVV10 converged them, and any other method is a single point on those. This sort of step missed our check against measurements. Against 3 measured activation energies of hydrides' and HCl's sticking on Si(001) and Ge(001), with zero-point terms added and the lowest of our mechanisms for each, r²SCAN+rVV10 was off by 0.33 eV on average (98% of their mean size), and too low in each. On the same structures the error was 0.26 eV (77%) in HSE06-D3(BJ), 0.21 eV (62%) in rev-vdW-DF2, 0.19 eV (57%) in RPBE. An apparent activation energy of sticking is only a rough measure of the saddle's energy from the gas. RPBE has no dispersion term, so can put a state that dispersion binds, as it does a large adsorbed molecule, far too high. The methods' agreement is therefore also counted without it."], "members": [{"member": "GaN, at an adatom and the nearest rest atom (bare Ga and bare N)", "r²SCAN+rVV10": 0.79, "HSE06-D3(BJ)": 0.74, "rev-vdW-DF2": 0.83, "RPBE": 1.23}, {"member": "InN, at an adatom and the nearest rest atom (bare In and bare N)", "note": "Its own record lists a doubt.", "r²SCAN+rVV10": 0.3, "HSE06-D3(BJ)": 0.27, "rev-vdW-DF2": 0.42, "RPBE": 0.76}], "agreement": {"margin": 0.03, "all methods but RPBE": {"on_each_member's_sign": {"agree": 2, "disagree": 0}, "on_each_pair's_order": {"agree": 1, "disagree": 0}}, "all methods": {"on_each_member's_sign": {"agree": 2, "disagree": 0}, "on_each_pair's_order": {"agree": 1, "disagree": 0}}, "HSE06-D3(BJ) against r²SCAN+rVV10": {"on_each_member's_sign": {"agree": 2, "disagree": 0}, "on_each_pair's_order": {"agree": 1, "disagree": 0}, "mean_difference": -0.04, "mean_absolute_difference_as_percent_of_the_mean_size": 7.3, "mean_absolute_difference_in_changes_between_members_as_percent_of_their_mean_size": 4.1}, "rev-vdW-DF2 against r²SCAN+rVV10": {"on_each_member's_sign": {"agree": 2, "disagree": 0}, "on_each_pair's_order": {"agree": 1, "disagree": 0}, "mean_difference": 0.08, "mean_absolute_difference_as_percent_of_the_mean_size": 14.7, "mean_absolute_difference_in_changes_between_members_as_percent_of_their_mean_size": 16.3}, "RPBE against r²SCAN+rVV10": {"on_each_member's_sign": {"agree": 2, "disagree": 0}, "on_each_pair's_order": {"agree": 1, "disagree": 0}, "mean_difference": 0.45, "mean_absolute_difference_as_percent_of_the_mean_size": 82.6, "mean_absolute_difference_in_changes_between_members_as_percent_of_their_mean_size": 4.1}}}, {"quantity": "the adsorption energy, in eV", "methods_and_checks": ["Plane-wave PAW DFT on slabs in the DFT code, with no zero-point terms. A learned potential proposed the structures, r²SCAN+rVV10 converged them, and any other method is a single point on those. This sort of step missed our check against measurements. Against 3 measured activation energies of hydrides' and HCl's sticking on Si(001) and Ge(001), with zero-point terms added and the lowest of our mechanisms for each, r²SCAN+rVV10 was off by 0.33 eV on average (98% of their mean size), and too low in each. On the same structures the error was 0.26 eV (77%) in HSE06-D3(BJ), 0.21 eV (62%) in rev-vdW-DF2, 0.19 eV (57%) in RPBE. An apparent activation energy of sticking is only a rough measure of the saddle's energy from the gas. RPBE has no dispersion term, so can put a state that dispersion binds, as it does a large adsorbed molecule, far too high. The methods' agreement is therefore also counted without it."], "members": [{"member": "GaN, at an adatom and the nearest rest atom (bare Ga and bare N)", "r²SCAN+rVV10": -0.19, "HSE06-D3(BJ)": -0.24, "rev-vdW-DF2": -0.13, "RPBE": 0.09}, {"member": "InN, at an adatom and the nearest rest atom (bare In and bare N)", "note": "Its own record lists a doubt.", "r²SCAN+rVV10": -0.2, "HSE06-D3(BJ)": -0.26, "rev-vdW-DF2": -0.16, "RPBE": 0.07}], "agreement": {"margin": 0.03, "all methods but RPBE": {"on_each_member's_sign": {"agree": 2, "disagree": 0}, "on_each_pair's_order": {"agree": 0, "disagree": 0, "too_close_to_tell": 1}}, "all methods": {"on_each_member's_sign": {"agree": 0, "disagree": 2}, "on_each_pair's_order": {"agree": 0, "disagree": 0, "too_close_to_tell": 1}}, "HSE06-D3(BJ) against r²SCAN+rVV10": {"on_each_member's_sign": {"agree": 2, "disagree": 0}, "on_each_pair's_order": {"agree": 0, "disagree": 0, "too_close_to_tell": 1}, "mean_difference": -0.055, "mean_absolute_difference_as_percent_of_the_mean_size": 28.2, "mean_absolute_difference_in_changes_between_members_as_percent_of_their_mean_size": null}, "rev-vdW-DF2 against r²SCAN+rVV10": {"on_each_member's_sign": {"agree": 2, "disagree": 0}, "on_each_pair's_order": {"agree": 0, "disagree": 0, "too_close_to_tell": 1}, "mean_difference": 0.05, "mean_absolute_difference_as_percent_of_the_mean_size": 25.6, "mean_absolute_difference_in_changes_between_members_as_percent_of_their_mean_size": null}, "RPBE against r²SCAN+rVV10": {"on_each_member's_sign": {"agree": 0, "disagree": 2}, "on_each_pair's_order": {"agree": 0, "disagree": 0, "too_close_to_tell": 1}, "mean_difference": 0.275, "mean_absolute_difference_as_percent_of_the_mean_size": 141.0, "mean_absolute_difference_in_changes_between_members_as_percent_of_their_mean_size": null}}}, {"quantity": "the reaction energy, in eV", "methods_and_checks": ["Plane-wave PAW DFT on slabs in the DFT code, with no zero-point terms. A learned potential proposed the structures, r²SCAN+rVV10 converged them, and any other method is a single point on those. This sort of step missed our check against measurements. Against 3 measured activation energies of hydrides' and HCl's sticking on Si(001) and Ge(001), with zero-point terms added and the lowest of our mechanisms for each, r²SCAN+rVV10 was off by 0.33 eV on average (98% of their mean size), and too low in each. On the same structures the error was 0.26 eV (77%) in HSE06-D3(BJ), 0.21 eV (62%) in rev-vdW-DF2, 0.19 eV (57%) in RPBE. An apparent activation energy of sticking is only a rough measure of the saddle's energy from the gas. RPBE has no dispersion term, so can put a state that dispersion binds, as it does a large adsorbed molecule, far too high. The methods' agreement is therefore also counted without it."], "members": [{"member": "GaN, at an adatom and the nearest rest atom (bare Ga and bare N)", "r²SCAN+rVV10": -2.55, "HSE06-D3(BJ)": -2.76, "rev-vdW-DF2": -2.32, "RPBE": -2.11}, {"member": "InN, at an adatom and the nearest rest atom (bare In and bare N)", "note": "Its own record lists a doubt.", "r²SCAN+rVV10": -2.28, "HSE06-D3(BJ)": -2.55, "rev-vdW-DF2": -2.02, "RPBE": -1.85}], "agreement": {"margin": 0.03, "all methods but RPBE": {"on_each_member's_sign": {"agree": 2, "disagree": 0}, "on_each_pair's_order": {"agree": 1, "disagree": 0}}, "all methods": {"on_each_member's_sign": {"agree": 2, "disagree": 0}, "on_each_pair's_order": {"agree": 1, "disagree": 0}}, "HSE06-D3(BJ) against r²SCAN+rVV10": {"on_each_member's_sign": {"agree": 2, "disagree": 0}, "on_each_pair's_order": {"agree": 1, "disagree": 0}, "mean_difference": -0.24, "mean_absolute_difference_as_percent_of_the_mean_size": 9.9, "mean_absolute_difference_in_changes_between_members_as_percent_of_their_mean_size": 22.2}, "rev-vdW-DF2 against r²SCAN+rVV10": {"on_each_member's_sign": {"agree": 2, "disagree": 0}, "on_each_pair's_order": {"agree": 1, "disagree": 0}, "mean_difference": 0.245, "mean_absolute_difference_as_percent_of_the_mean_size": 10.1, "mean_absolute_difference_in_changes_between_members_as_percent_of_their_mean_size": 11.1}, "RPBE against r²SCAN+rVV10": {"on_each_member's_sign": {"agree": 2, "disagree": 0}, "on_each_pair's_order": {"agree": 1, "disagree": 0}, "mean_difference": 0.435, "mean_absolute_difference_as_percent_of_the_mean_size": 18.0, "mean_absolute_difference_in_changes_between_members_as_percent_of_their_mean_size": 3.7}}}]}